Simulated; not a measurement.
{"formula": "FeSiO3", "space_group": "Pbca", "property": "band gap", "method": {"name": "HSE06, without phonons or spin–orbit coupling", "program": "dft", "known_error": "In our tests on 44 magnetic insulators of 3d metals, HSE06 missed the measured gap, mostly an edge of absorption, by 0.7 eV on average, and was usually too wide."}, "notes": ["Excitations within a partly filled d shell can absorb light far below this gap.", "The remaining notes are on the crystal's structure and ground state.", "The measured crystal that matches it was made under high pressure, and may be only metastable at normal pressure.", "r²SCAN+U can choose the wrong magnetic order, or give one to a crystal that really has none."], "structure": {"cell": {"a": 5.258, "b": 18.475, "c": 9.092}, "sites": [["Fe", "8c", 0.1261, 0.1246, 0.1551], ["Fe", "8c", 0.1297, 0.1226, 0.5126], ["Si", "8c", 0.049, 0.7265, 0.6609], ["Si", "8c", 0.2151, 0.0262, 0.8337], ["O", "8c", 0.0381, 0.6863, 0.1587], ["O", "8c", 0.0562, 0.6863, 0.504], ["O", "8c", 0.0803, 0.552, 0.7039], ["O", "8c", 0.183, 0.1969, 0.7349], ["O", "8c", 0.1918, 0.5662, 0.9807], ["O", "8c", 0.2174, 0.5617, 0.3348]], "relaxed_in": "r²SCAN+U (U = 2.5 eV on Fe)", "starting_structure": "a measured one from the Crystallography Open Database"}, "values": {"band_gap_eV": 3.22, "gap_type": "direct", "valence_top_at": "Γ", "conduction_bottom_at": "Γ", "least_direct_gap_eV": 3.22, "sizes_of_the_largest_moments_within_atomic_spheres_μB": {"Fe": 3.49}}, "ground_state": {"method": "r²SCAN+U", "program": "dft", "energy_above_hull_meV_per_atom": 0, "band_gap_eV": 2.66, "magnetic_order": "antiferromagnetic"}, "run_times": {"this_property": ["HSE06 single point (80 atoms, 6 k-points, spin-polarised): 3.8 min on 32 vCPUs (Intel Xeon)."]}}